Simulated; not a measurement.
{"formula": "ZnS", "space_group": "P6_3mc", "property": "relaxed structure and formation energy", "method": {"name": "r²SCAN", "program": "dft", "known_error": "On compounds other than oxides and halides in our tests, it missed measured formation enthalpies by 0.06 eV per atom and volumes by 1.6% on average. Its competing phases and elements may have used one too. Put on one zero, their energies agreed within 0.13 meV per atom in nine of ten, but about one magnetic run in fifty ended in another state."}, "notes": ["A learned potential took the relaxation's first steps, and DFT finished it. No distortion of lower symmetry was looked for, except any that an order of spins or orbitals brings, so the crystal may be unstable against one.", "The hull is built from a list of measured and predicted phases of these elements, in the same method. Most of those were relaxed by a learned potential and then loosely by DFT, which in a few left the potential's cell as it was.", "A label such as Zn1 counts that element's sites, in the structure's order.", "The formation energy is relative to hcp Zn and orthorhombic S₈.", "The gap in r²SCAN is typically 20 to 30% too narrow, by our tests."], "structure": {"cell": {"a": 3.81, "c": 18.689}, "sites": [["Zn", "2a", 0, 0, 0], ["Zn", "2b", "1/3", "2/3", 0.1668], ["Zn", "2b", "1/3", "2/3", 0.8332], ["S", "2a", 0, 0, 0.1251], ["S", "2b", "1/3", "2/3", 0.2916], ["S", "2b", "1/3", "2/3", 0.9581]], "relaxed_in": "r²SCAN", "before_relaxation": {"source": "a calculated one from the Materials Project", "space_group": "P6_3mc", "cell": {"a": 3.808, "c": 18.679}, "sites": [["Zn", "2a", 0, 0, 0], ["Zn", "2b", "1/3", "2/3", 0.1669], ["Zn", "2b", "1/3", "2/3", 0.8333], ["S", "2a", 0, 0, 0.1252], ["S", "2b", "1/3", "2/3", 0.2918], ["S", "2b", "1/3", "2/3", 0.9582]]}}, "values": {"formation_energy_eV_per_atom": -0.981, "energy_above_hull_meV_per_atom": 0, "cohesive_energy_eV_per_atom": 3.19, "band_gap_eV": 2.73, "gap_is_direct": true, "least_direct_gap_eV": 2.73, "density_g_per_cm3": 4.13, "volume_Å3_per_atom": 19.57, "magnetic_order": "none", "dimensions_of_bonding": 3, "is_polar": true, "nearest_neighbours_Å": {"Zn–S": 2.33}, "neighbours": {"Zn1": "4 S (3 at 2.33 and 1 at 2.34 Å) [ZnS₄ tetrahedron]", "Zn2": "4 S at 2.33 Å [ZnS₄ tetrahedron]", "Zn3": "4 S at 2.33 Å [ZnS₄ tetrahedron]", "S1": "4 Zn (3 at 2.33 and 1 at 2.34 Å)", "S2": "4 Zn at 2.33 Å", "S3": "4 Zn at 2.33 Å"}, "shortest_distances_of_other_pairs_Å": {"Zn–Zn": 3.81}, "lowest_mixture_of_other_formulas": [{"formula": "ZnS2", "space_group": "Pa-3", "share_of_atoms": 0.75, "formation_energy_eV_per_atom": -0.51, "structure_is_from": "the Materials Project"}, {"formula": "Zn", "share_of_atoms": 0.25}], "energy_above_that_mixture_meV_per_atom": -598}, "measured": ["Measured: band gap 3.84 eV (6H).", "Measured on ZnS (phase not stated): cohesive energy 145 kcal/mol, or 3.14 eV per atom (thermochemical cycle).", "Measured on ZnS (β, F-43m): cohesive energy 3.17 eV per atom (298 K).", "Measured on ZnS (phase not stated): cohesive energy 3.18 eV per atom (bulk 3D crystal).", "Measured: density 4.099 g/cm³ (6H).", "Measured on ZnS (phase not stated): formation enthalpy -206 kJ/mol (298 K).", "Measured on ZnS (phase not stated): formation enthalpy -205.98 kJ/mol (298.15 K).", "Measured on ZnS (8-layer polytype, P63mc): volume 19.71 Å³/atom (diffraction).", "Measured on ZnS (10-layer polytype, P63mc): volume 19.76 Å³/atom (diffraction).", "Measured on ZnS (4-layer polytype, P63mc): volume 19.81 Å³/atom (diffraction)."], "notes_on_the_results": {"notes": ["Through its 4 S, each Zn shares corners with 12 Zn (Zn–S–Zn 109 to 110°).", "Another structure of this formula, a measured one (COD 9000107) in space group F-43m, lies 1 meV per atom below the crystal, which counts as a tie, and has nearly the same volume.", "No moments survive from a start with parallel spins.", "The band gap is direct, at Γ."]}, "run_times": {"relaxation_and_ground_state": ["The learned potential PET-MAD, first guess at the structure, which DFT may not use (12 atoms): 10 s on 4 vCPUs (AMD EPYC).", "r²SCAN single point, 2 runs (12 atoms): 14 s (200 k-points) and 18 s (72 k-points, spin-polarised) on 4 vCPUs (AMD EPYC).", "r²SCAN relaxation (12 atoms, 72 k-points, 4 steps): 11 s on 4 vCPUs (AMD EPYC).", "r²SCAN single point with band energies, 2 runs (12 atoms, 72 k-points): 9 s (bands at 3 k-points) and 22 s (bands at 56 k-points) on 4 vCPUs (AMD EPYC).", "Together these used 5.6 vCPU-minutes."]}}